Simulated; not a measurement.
{"formula": "CaPt5P", "space_group": "P4/mmm", "property": "optical response and colour of a metal", "method": {"name": "r²SCAN", "program": "dft", "known_error": "In our tests on 21 metals, its reflectance near 633 nm missed the measured one by 4 percentage points in the median, but by 19 to 28 in copper, TiN and AuAl₂, and in an earlier test by 38 in VN."}, "notes": ["The spectrum is that of independent particles, without local fields or spin–orbit coupling. The free electrons' damping isn't calculated, but taken as 0.1 eV. The transitions between bands are smeared by 0.1 eV, and their lifetimes, which would smooth peaks and dips, are left out.", "A reflectance is a flat surface's at normal incidence, and the colour is that of its mirror reflection in daylight. They and ε are means over polarisations. The film is free-standing and has that mean ε, and the sunlight is AM1.5G. The sphere is far smaller than the wavelength, and a value for a range is a mean over photon energy.", "The lowest plasmon is taken as the first energy at which ε₁ rises through zero with an ε₂ under 2, or under 5 if that zero is sharp."], "values": {"unscreened_plasma_energy_of_free_electrons_eV": 4.42, "least_unscreened_plasma_energy_over_polarisations_eV": 4.19, "polarisation_of_plasmon_and_onset": "none, as they are those of the mean ε", "lowest_plasmon_eV": null, "interband_onset_eV": null, "reflectance_percent": {"450 nm": 57, "550 nm": 56, "633 nm": 57, "650 nm": 57}, "permittivity_at_633_nm": {"ε1": 3.3, "ε2": 26}, "interband_ε2": {"0.5 eV": 23, "0.75 eV": 23, "1 eV": 25, "1.25 eV": 28, "1.5 eV": 30, "2 eV": 25, "3 eV": 17, "5 eV": 8.0}, "colour_CIELAB": {"L*": 80, "a*": 1, "b*": -1, "C*": 2}, "sunlight_absorbed_by_an_opaque_piece_percent": 43, "daylight_through_a_10_nm_film_percent": 17, "width_of_hyperbolic_range_eV": 0.0, "absorption_of_a_small_sphere_in_water_um2_per_um3": {"400 to 700 nm": 12, "700 to 1350 nm": 4.1}, "mean_interband_ε2_from_800_to_2500_nm": 26}, "structure": {"cell": {"a": 3.969, "c": 7.157}, "sites": [["Ca", "1a", 0, 0, 0], ["Pt", "1c", 0.5, 0.5, 0], ["Pt", "4i", 0, 0.5, 0.3008], ["P", "1d", 0.5, 0.5, 0.5]], "relaxed_in": "r²SCAN", "starting_structure": "a guess, made by putting other elements into another crystal's structure, and relaxing or resizing it with learned potentials"}, "ground_state": {"method": "r²SCAN", "program": "dft", "energy_above_hull_meV_per_atom": 85, "magnetic_order": "none"}, "notes_on_the_results": {"notes": ["The free electrons' plasma energy is 4.42 eV (4.5 across c and 4.2 along c). The mean ε₁ first rises through zero at 0.78 eV, but with an ε₂ of 27 that is too damped to count as a plasmon. The mean ε has no plasmon up to 24 eV.", "Up to 8 eV, the mean ε₂ of the transitions between bands has a local peak of 31 at 1.6 eV. It is already over 1 at 0.3 eV, the lowest energy that is looked at, so no onset is given.", "At 633 nm, by axis, ε is 7.3 + 26i across c and −4.8 + 26i along c. Depending on the polarisation, it reflects 55% across c and 61% along c, a contrast of 7 points by the unrounded values.", "The absorption of a small sphere of it in water has no strong, clear peak between 0.5 and 5 eV, but rises to 58 μm² per μm³ by 5 eV. The sphere's plasmon needs ε₁ near −3.5 and a small ε₂.", "From 6.61 eV to 7.38 eV, ε₁ is negative for one polarisation and positive for another, and that is the widest of several such stretches. But to count as hyperbolic it has to be larger in size than ε₂ in both, and no such range is 0.05 eV wide. Within that stretch it comes nearest at 7.08 eV, where ε is −1.5 + 5.9i across c and 1.2 + 5.8i along c."]}, "run_times": {"this_property": ["r²SCAN single point with independent-particle optics (7 atoms, 512 k-points, 119 bands, k·p interpolation between the k-points): 78 s on 4 vCPUs (AMD EPYC)."]}}